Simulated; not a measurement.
{"formula": "C10H13NO5", "space_group": "P-1", "property": "spin–orbit splittings at the band edges", "method": {"name": "r²SCAN with spin–orbit coupling", "program": "dft", "known_error": "In our tests on 11 semiconductors with no atom heavier than tellurium, r²SCAN's split-off energies were typically 5% under the measured ones (in Carrier and Wei, arXiv:cond-mat/0403409), while its gaps are usually too narrow, and its spin splittings have had only one test against measurement (Sakano et al., arXiv:1205.3005)."}, "notes": ["The bands, and so the gap, were made self-consistent with spin–orbit coupling, with no atom moved.", "The crystal has an inversion, which with time reversal keeps every level twofold, so no band's spins are split.", "Coordinates of k are in the reciprocal axes of the conventional cell.", "The remaining notes are on the crystal's structure and ground state.", "In a crystal of molecules, the gap in r²SCAN+rVV10 was typically 35 to 45% narrower than by G₀W₀ in our tests."], "values": {"r²SCAN_gap_without_the_coupling_eV": 4.69, "r²SCAN_gap_with_the_coupling_eV": 4.69, "valence_top_at": "zone-boundary point k = (0.5, 0, −0.5)", "conduction_bottom_at": "zone-boundary point k = (0, 0, 0.5)", "valence_spin_splitting_meV": 0, "valence_spin_splitting_coefficient_α_eV_Å": 0, "conduction_spin_splitting_meV": 0, "conduction_spin_splitting_coefficient_α_eV_Å": 0}, "structure": {"cell": {"a": 5.945, "b": 7.52, "c": 12.093, "alpha": 90.93, "beta": 102.31, "gamma": 108.78}, "sites": [["C", "2i", -0.0151, 0.2741, 0.0672], ["C", "2i", 0.1137, 0.7785, 0.1668], ["C", "2i", 0.1268, 0.2896, 0.8941], ["C", "2i", 0.1753, 0.3162, 0.012], ["C", "2i", 0.1931, 0.8905, 0.6145], ["C", "2i", 0.214, 0.7024, 0.5855], ["C", "2i", 0.2554, 0.7963, -0.0045], ["C", "2i", 0.3066, 0.8231, 0.1133], ["C", "2i", 0.3953, 0.658, 0.6817], ["C", "2i", 0.434, 0.4748, 0.6484], ["H", "2i", 0.0109, 0.765, 0.3207], ["H", "2i", 0.0221, 0.2941, 0.1589], ["H", "2i", 0.0345, 0.5963, 0.5762], ["H", "2i", 0.2757, 0.7019, 0.5069], ["H", "2i", 0.2681, 0.9441, 0.3179], ["H", "2i", 0.2736, 0.3199, 0.8498], ["H", "2i", 0.2676, 0.7162, 0.3238], ["H", "2i", 0.269, 0.1466, 0.5775], ["H", "2i", 0.2538, 0.2378, 0.3063], ["H", "2i", 0.3629, 0.3702, 0.0606], ["H", "2i", 0.4043, 0.8318, 0.9524], ["H", "2i", 0.3175, 0.6374, 0.7572], ["H", "2i", 0.4934, 0.8806, 0.1631], ["O", "2i", 0.1059, 0.9192, 0.6933], ["O", "2i", 0.2451, 0.3294, 0.6218], ["O", "2i", 0.2823, 0.0217, 0.5495], ["O", "2i", 0.3527, 0.5184, 0.3502], ["O", "2i", 0.3812, 0.1913, 0.2917], ["N", "2i", 0.1691, 0.8039, 0.2905]], "relaxed_in": "r²SCAN+rVV10", "starting_structure": "a measured one from the Crystallography Open Database"}, "ground_state": {"method": "r²SCAN+rVV10", "program": "dft", "energy_above_hull_meV_per_atom": 152, "magnetic_order": "none"}, "notes_on_the_results": {"notes": ["Without the coupling, neither edge is a threefold level that lies clear of the other bands, so no split-off energy is given.", "The remaining notes are on the crystal's structure and ground state.", "Its volume ends 7% smaller than in the measured structure from which it began. The calculation leaves out thermal and zero-point expansion."]}, "run_times": {"this_property": ["r²SCAN single point, 2 runs (58 atoms): 9 s (24 k-points) and 23 s (100 k-points) on 16 vCPUs (Intel Xeon).", "r²SCAN single point with band energies, 2 runs (58 atoms, 24 k-points): 24 s (bands at 59 k-points) and 33 s (bands at 113 k-points) on 16 vCPUs (Intel Xeon).", "r²SCAN+SOC single point with band energies (58 atoms, 24 k-points, with a search for the band edges over many further k-points): 26 s on 16 vCPUs (Intel Xeon).", "Together these used 31 vCPU-minutes."]}}